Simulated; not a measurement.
{"formula": "CdSnSbP", "space_group": "Cc", "property": "point defect", "of": {"defect": "Sb vacancy"}, "method": {"name": "DD-RSH-CAM supercell at one k-point, with the atoms held where r²SCAN+rVV10 left them after a search in PBEsol, and corrected for its size", "program": "VASP 6.6.1, with our DFT code for the band gap and the permittivities, our DFT code for the step to the valence-band top, and pydefect 0.10.1 for the correction", "known_error": "Seven anion vacancies' levels were 0.2 eV from measured ones on average. Any check of this hybrid's levels against measurement, here or in the notes, used r²SCAN's step from the supercell's highest filled level to the valence-band top. None was repeated with the hybrid's own step, which is used here. That step is calculated in our DFT code, and is taken to be the same in VASP."}, "notes": ["Those differ slightly, which adds to the error of any difference between the runs, and can by itself fail a check.", "Charges from +3 to −1 were calculated, in a supercell of 48 atoms whose images lie 11.5 Å apart. There, at one mean-value k-point, away from Γ, VASP relaxed twelve defect structures with PBEsol, and then, with r²SCAN+rVV10, the best at each charge that the defect held. A relaxation stops, often at its first step in the second functional, once it is predicted to gain under 4 meV more in the first or 8 meV in the second, and that gain is counted. One that runs out of steps may have up to 50 meV left. The size correction (after Kumagai and Oba) uses a static permittivity of 13.7 to 14.7 by axis, from our DFT code's perturbation theory with r²SCAN. That functional gives this crystal a direct gap of only 0.31 eV, so the permittivity is a rough one, from a coarse k-mesh that avoids the points of high symmetry."], "caution": "Some of these results are doubtful; see the notes after them.", "structure": {"cell": {"a": 8.801, "b": 8.81, "c": 7.432, "beta": 125.24}, "sites": [["Cd", "4a", 0, 0.1485, 0], ["Sn", "4a", 0.0355, 0.3877, 0.5012], ["Sb", "4a", 0.1457, 0.121, 0.7504], ["P", "4a", 0.1446, 0.3806, 0.251]], "relaxed_in": "r²SCAN+rVV10", "starting_structure": "a calculated one from the Open Quantum Materials Database"}, "values": {"host_band_gap_eV": 0.58, "stable_charges": [1, 0, -1], "transition_levels": [{"charges": "+1/0", "above_valence_band_eV": null, "below_conduction_band_eV": null}, {"charges": "0/-1", "above_valence_band_eV": null, "below_conduction_band_eV": null}]}, "ground_state": {"method": "r²SCAN+rVV10", "program": "our DFT code", "energy_above_hull_meV_per_atom": 20, "magnetic_order": "none"}, "notes_on_the_results": {"notes": ["VASP then ran DD-RSH-CAM on three of the defect's structures and on the perfect cell, with the atoms held. Those are the states that were stable in r²SCAN or might become so, and the hybrid hasn't tested any other charge. The valence-band top is the perfect cell's highest level, moved by DD-RSH-CAM's own step from its k-point to the true top, and the gap of 0.6 eV is DD-RSH-CAM's by our DFT code. These values leave out spin–orbit coupling, which narrows the ground state's gap by 0.07 eV. The step from the perfect cell's highest filled level to the valence-band top is 0.37 eV, by two DD-RSH-CAM runs in our DFT code on r²SCAN+rVV10's structures: the perfect supercell at its one k-point, and the crystal's own cell on a k-mesh. Having only one k-point shifts that level, usually downwards through the exact exchange, and counting the step from it cancels that error. DD-RSH-CAM's share of exact exchange falls from 100% at short range to 7% at long range, which is the inverse of the crystal's electronic permittivity, and is half way between at 0.4 Å.", "A carrier that is widely spread in r²SCAN isn't shown to be localised in the hybrid. In so small a cell its exchange with itself and the size correction then make its level too deep, so that isn't settled. In our tests such acceptors came out 0.15 to 0.35 eV deeper than measured.", "As the Fermi level rises through the gap, the defect's charge goes from +1 to 0, then −1. (+1/0) isn't settled, and came out 0.16 eV above the valence-band top and 0.42 eV below the conduction-band bottom. (0/−1) isn't settled, and came out 0.39 eV above the valence-band top and 0.19 eV below the conduction-band bottom.", "Counting from the valence-band top, the study from r²SCAN+rVV10's energies, in HSE06's gap of 0.6 eV, has (0/−1) at 0.17 eV. That puts (0/−1) 0.41 eV below HSE06's conduction-band bottom.", "At a charge of +1, its 2 nearest Sn (at first 2.80 Å away) move about 0.4 Å inwards, and its 2 nearest Cd (at first 2.82 Å away) move about 0.35 Å outwards. At a charge of 0, with one unpaired electron and 61% of the atoms' spin on two Sn, one Sb and one P, its 2 nearest Sn (at first 2.80 Å away) move about 0.45 Å inwards, and its 2 nearest Cd (at first 2.82 Å away) move about 0.35 Å outwards. At a charge of −1, its 2 nearest Sn (at first 2.80 Å away) move about 0.55 Å inwards, and its 2 nearest Cd (at first 2.82 Å away) move about 0.25 Å outwards.", "The remaining notes are on the crystal's structure and ground state.", "In r²SCAN+rVV10, a gap as narrow as this crystal's is often half the real one, or less."]}, "run_times": {"this_property": ["Our DFT code, r²SCAN DFPT permittivity and Born charges with their ground state (8 atoms, 180 k-points, further k-points of its own for the field's response): 3.2 min on 16 vCPUs (AMD EPYC).", "Our DFT code, RPA@r²SCAN dielectric matrix at one q-point with its ground state (8 atoms, 2 k-points, 982 empty bands, 150 eV screening cutoff): 18 s on 16 vCPUs (AMD EPYC).", "Our DFT code, DD-RSH-CAM single point (8 atoms, 75 k-points): 2.1 min on 16 vCPUs (AMD EPYC).", "Our DFT code, DD-RSH-CAM's screened stand-in single point with band energies, 2 runs (8 atoms, 75 k-points): 3.0 min (bands at 4 k-points) and 3.9 min (bands at 5 k-points) on 16 vCPUs (AMD EPYC).", "Our DFT code, r²SCAN single point, 2 runs (8 atoms): 9 s (36 k-points) and 16 s (180 k-points) on 4 vCPUs (Intel Xeon 6975P-C).", "Our DFT code, r²SCAN single point with band energies, 5 runs (8 atoms): from 8 s (100 k-points, bands at 1 k-point) to 52 s (100 k-points, bands at 177 k-points) on 4 vCPUs, summing to 1.8 min.", "Our DFT code, HSE06 single point with band energies (8 atoms, 75 k-points, bands at 4 k-points): 2.3 min on 16 vCPUs (AMD EPYC).", "Our DFT code, r²SCAN DFPT permittivity and Born charges with their ground state (8 atoms, 32 k-points): 2.9 min on 4 vCPUs (AMD EPYC 9R45).", "Our DFT code, r²SCAN DFPT Γ-point phonons with their ground state (8 atoms, 32 k-points): 21 min on 4 vCPUs (AMD EPYC 9R45).", "pydefect, finite-size charge corrections, 13 runs: 2 to 3 s each on 4 vCPUs, summing to 29 s.", "Our DFT code, DD-RSH-CAM single point of the perfect supercell for the step to the valence-band top (48 atoms, 1 k-point): 23 s on 16 vCPUs (Intel Xeon).", "Our DFT code, DD-RSH-CAM single point with band edges for the step to the valence-band top (8 atoms, 100 k-points): 27 s on 16 vCPUs (Intel Xeon).", "Its runs, timed or not, include those on the perfect crystal, and the semilocal search for the defect's structures."]}}